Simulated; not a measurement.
{"formula": "Na2Cr2TiS6", "space_group": "C2/m", "property": "magnetocrystalline anisotropy and orbital moments", "method": {"name": "r²SCAN with spin–orbit coupling, in the projected form, by second variation", "program": "dft", "known_error": "On insulators with first-row d³ or high-spin d⁵ ions in our tests, it missed the measured anisotropy by up to 0.35 meV per magnetic atom. On eight of those in the DFT code, second variation missed by up to 0.13 meV, which was half of that crystal's measured value, and gave the wrong sign for one with a tiny anisotropy. r²SCAN has no unique form for spins that can tilt. On 60 random magnets with small cells, in the DFT code but with older PAW data and coarser k-meshes, the spin–orbit part in its multicollinear form, which we trust less, differed from the projected form's by a median of 21%, and had the other sign for 6. In the projected form, second variation came within 10% of self-consistent runs for 56 of the 58 of those that had both."}, "notes": ["In the calculated order, spins are opposed in all of the Cr–Cr pairs at 3.47 Å and in none at 3.51 Å. The real crystal's pattern can be another.", "The anisotropy is for 0 K, and includes the dipolar energy. We haven't tested the orbital moments against measurements.", "An element's sites are numbered as they come in the structure.", "The remaining notes are on the crystal's structure and ground state.", "r²SCAN can choose the wrong magnetic order, or give one to a crystal that really has none."], "caution": "Some of these results are doubtful; see the notes after them.", "values": {"anisotropy_constant_MJ_per_m3": 0.029, "anisotropy_energy_meV_per_magnetic_atom": 0.019, "easy_axis": "[1 0 0.27]", "hard_axis": "b", "direction_is_clear_of_the_known_error": false, "orbital_moments_μB": {"spins along [1 0 0.27]": {"Cr": -0.016}, "spins along [−0.03 0 1]": {"Cr": -0.015}}}, "structure": {"cell": {"a": 6.066, "b": 10.448, "c": 6.987, "beta": 106.52}, "sites": [["Na", "4g", 0, 0.1668, 0], ["Cr", "4h", 0, 0.3342, 0.5], ["Ti", "2c", 0, 0, 0.5], ["S", "4i", 0.2675, 0, 0.2967], ["S", "8j", 0.2343, 0.1683, 0.7006]], "relaxed_in": "r²SCAN", "starting_structure": "a calculated one from the Alexandria database"}, "ground_state": {"method": "r²SCAN", "program": "dft", "energy_above_hull_meV_per_atom": 0, "magnetic_order": "antiferromagnetic"}, "notes_on_the_results": {"notes": ["Spin–orbit coupling is added to the collinear state by second variation. In r²SCAN the spin moments within atomic spheres are Cr ±2.71, S2 ±0.04 μB. Without spin–orbit coupling, and on a rough k-mesh, the gap is about 1.2 eV.", "The easiest direction comes out as [1 0 0.27]. Spins along [−0.03 0 1] cost 0.0195 meV per magnetic atom more, and along b, the hardest, 0.0312. The barrier between the first two is K = 0.0294 MJ/m³, to within about 0.0006 from the k-points and their smearing. K is less than semilocal functionals usually miss by in an insulator, so which direction is easier isn't settled.", "In meV per magnetic atom, the energy along [−0.03 0 1] less that along [1 0 0.27] is made of −0.0019 from spin–orbit coupling in second variation and +0.0213 from the dipolar fields between the atoms (without a sample's shape). Half the change in each element's spin–orbit energy is Na +0.0001, Cr −0.0024, Ti +0.0013, S −0.0007. That splits what two elements cause together equally between them, and would add up to the first part if second order were exact.", "Orbital moments are means over a site's atoms, projected on orthogonalised (Löwdin) atomic orbitals, in second variation, and positive where parallel to the atom's spin.", "The dipolar part is summed over the spin density of the run without spin–orbit coupling. It leaves out each atom's field on itself, taking an atom to be all the points that lie nearest to it. With touching spheres as the atoms, it would be +0.0203 meV per magnetic atom, in place of +0.0213.", "In its projected form, r²SCAN sees the spin density only along the direction that is being tested, so a tilt of the spins away from that direction has no exchange field.", "The finest k-mesh has 288 points, with a smearing of 0.05 eV. The directions are compared by their free energies at that smearing. The PAW data and the cutoff, of 528 eV, are the defaults of the DFT code.", "The remaining notes are on the crystal's structure and ground state.", "Without a U, the gap in r²SCAN of a compound with moments on an open d shell can be several times too narrow."]}, "run_times": {"this_property": ["r²SCAN single point (22 atoms, 36 k-points, spin-polarised): 84 s on 4 vCPUs (Intel Xeon).", "NumPy and SciPy, dipolar sum over the spin density: 60 s on 4 vCPUs (Intel Xeon).", "r²SCAN single point with force-theorem magnetic anisotropy, continued from the converged state (22 atoms, 36 k-points, 288-point k-mesh for the non-self-consistent bands, spin-polarised): 13 min on 4 vCPUs (Intel Xeon).", "Together these used 63 vCPU-minutes."]}}